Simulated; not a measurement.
{"material": "amorphous Zn₀.₆Al₀.₄O₀.₇₃N₀.₃₁ on 4H-SiC", "family": "amorphous insulators on GaN and silicon carbide", "design": {"channel": "4H-SiC", "host": "Zn", "guest": "Al", "share": 0.4, "nitrogen": 0.3}, "what": "one periodic stack of amorphous Zn₀.₆Al₀.₄O₀.₇₃N₀.₃₁ and 4H-SiC(0001), with two interfaces", "formula": "Al26Zn39C120H24N24O54Si120", "method": "Quenched from the melt with the learned potential PET-MAD, and partly relaxed in r²SCAN with the channel's inner planes held. The barriers use this stack's line-up, HSE06 edges for the channel, and dielectric-dependent PBE0 edges for the vibrating glass. The channel is two mirrored halves, whose backs are capped with hydrogen and face each other across a gap.", "check_against_measurements": {"summary": "Barriers for holes were compared with 18 photoemission values from three groups, mostly of simple oxides on GaN. A change of insulator within one group's values was 0.63 eV off, against 1.03 eV for predicting no change, but among the metal oxides alone it was hardly better than predicting no change. Barriers for electrons failed the same check (1.6 eV off, no better than no change), and oxynitrides, the interface's own dipole and the other properties are unchecked.", "properties": {"barrier for holes": {"bar": "missed, with an error in a change of 0.63 eV, where 0.5 was allowed and predicting no change gives 1.03", "least_change_taken_as_resolved": "0.65 eV"}}, "failed": {"barrier for electrons": "an error in a change of 1.63 eV, against a bar of 0.50 and 1.60 for predicting no change"}}, "known_limit": "Against 12 measured cases on GaN and SiC, ten of this method's conduction edges were within about 0.8 eV, as often high as low. MgO's was about 3 eV too low, and that of an oxide of Al and Ti 1.5 eV too high. So a change in the barrier for electrons between insulators was no better than predicting none.", "caveats": ["By our own rule, a cell is partly crystallised if its cations' strongest Bragg peak is over half a perfect crystal's. Glassy ones have 0.15 to 0.4 of it, and some lie between.", "The hybrid's gaps of these glasses can miss those of real films by about 2 eV either way. Silica's is 9.9 eV against a measured 8.9 (Afanas'ev and Stesmans, 2000), and MgO's barriers on GaN are 2.3 eV for holes and 0.1 for electrons, against a measured 1.2 and 2.8 (Supardan and colleagues, 2019)."], "quench_ps": 14.1, "partly_crystallised": false, "strongest_bragg_peak_of_the_cations": 0.301, "barriers_ev": {"electrons": -0.62, "holes": 1.09}, "r2scan_gap_at_one_k_point_ev": 1.624, "largest_force_left_ev_angstrom": 0.06, "structure_from_learned_potential": {"lattice_angstrom": [[9.228, 5.328, 0.0], [-9.228, 5.328, 0.0], [0.0, 0.0, 48.234]], "sites_fractional": [["Si", 0.999, 0.5005, 0.5677], ["Si", 0.1667, 0.8325, 0.5681], ["Si", 0.998, 0.998, 0.5666], ["Si", 0.1641, 0.331, 0.5677], ["Si", 0.3289, 0.6636, 0.5689], ["Si", 0.3343, 0.1651, 0.5675], ["Si", 0.4966, 0.4941, 0.5685], ["Si", 0.6585, 0.8248, 0.5685], ["Si", 0.499, 0.9972, 0.5681], ["Si", 0.6658, 0.3294, 0.5678], ["Si", 0.8319, 0.6662, 0.5681], ["Si", 0.8355, 0.1639, 0.5693], ["C", 0.1649, 0.6657, 0.5548], ["C", 0.3333, 0.9986, 0.5549], ["C", 0.1663, 0.1651, 0.5552], ["C", 0.3312, 0.4975, 0.5555], ["C", 0.4962, 0.83, 0.5554], ["C", 0.4993, 0.3305, 0.5551], ["C", 0.6626, 0.662, 0.5552], ["C", 0.8294, 0.9953, 0.5553], ["C", 0.6676, 0.1628, 0.5558], ["C", 0.8317, 0.4982, 0.555], ["C", 0.0002, 0.8329, 0.555], ["C", 0.9982, 0.3321, 0.5555], ["Si", 0.1665, 0.6666, 0.5159], ["Si", 0.3333, 0.9996, 0.5158], ["Si", 0.1668, 0.1665, 0.5157], ["Si", 0.333, 0.4999, 0.5162], ["Si", 0.4992, 0.8327, 0.5161], ["Si", 0.5, 0.3331, 0.5159], ["Si", 0.6657, 0.6658, 0.5161], ["Si", 0.8321, 0.999, 0.516], ["Si", 0.6671, 0.1658, 0.5162], ["Si", 0.8331, 0.4998, 0.5159], ["Si", 0.0, 0.8331, 0.5158], ["Si", 0.9994, 0.3332, 0.5161], ["C", 0.1667, 0.5, 0.503], ["C", 0.3333, 0.8333, 0.503], ["C", 0.1667, 1.0, 0.503], ["C", 0.3333, 0.3333, 0.503], ["C", 0.5, 0.6667, 0.503], ["C", 0.5, 0.1667, 0.503], ["C", 0.6667, 0.5, 0.503], ["C", 0.8333, 0.8333, 0.503], ["C", 0.6667, 1.0, 0.503], ["C", 0.8333, 0.3333, 0.503], ["C", 0.0, 0.6667, 0.503], ["C", 0.0, 0.1667, 0.503], ["Si", 0.1667, 0.5, 0.4638], ["Si", 0.3333, 0.8333, 0.4638], ["Si", 0.1667, 1.0, 0.4638], ["Si", 0.3333, 0.3333, 0.4638], ["Si", 0.5, 0.6667, 0.4638], ["Si", 0.5, 0.1667, 0.4638], ["Si", 0.6667, 0.5, 0.4638], ["Si", 0.8333, 0.8333, 0.4638], ["Si", 0.6667, 1.0, 0.4638], ["Si", 0.8333, 0.3333, 0.4638], ["Si", 0.0, 0.6667, 0.4638], ["Si", 0.0, 0.1667, 0.4638], ["C", 0.1667, 0.6667, 0.4507], ["C", 0.3333, 0.0, 0.4507], ["C", 0.1667, 0.1667, 0.4507], ["C", 0.3333, 0.5, 0.4507], ["C", 0.5, 0.8333, 0.4507], ["C", 0.5, 0.3333, 0.4507], ["C", 0.6667, 0.6667, 0.4507], ["C", 0.8333, 0.0, 0.4507], ["C", 0.6667, 0.1667, 0.4507], ["C", 0.8333, 0.5, 0.4507], ["C", 0.0, 0.8333, 0.4507], ["C", 0.0, 0.3333, 0.4507], ["Si", 0.1667, 0.6667, 0.4115], ["Si", 0.3333, 0.0, 0.4115], ["Si", 0.1667, 0.1667, 0.4115], ["Si", 0.3333, 0.5, 0.4115], ["Si", 0.5, 0.8333, 0.4115], ["Si", 0.5, 0.3333, 0.4115], ["Si", 0.6667, 0.6667, 0.4115], ["Si", 0.8333, 0.0, 0.4115], ["Si", 0.6667, 0.1667, 0.4115], ["Si", 0.8333, 0.5, 0.4115], ["Si", 0.0, 0.8333, 0.4115], ["Si", 0.0, 0.3333, 0.4115], ["C", 1.0, 0.5, 0.3986], ["C", 0.1667, 0.8333, 0.3986], ["C", 0.0, 0.0, 0.3986], ["C", 0.1667, 0.3333, 0.3986], ["C", 0.3333, 0.6667, 0.3986], ["C", 0.3333, 0.1667, 0.3986], ["C", 0.5, 0.5, 0.3986], ["C", 0.6667, 0.8333, 0.3986], ["C", 0.5, 1.0, 0.3986], ["C", 0.6667, 0.3333, 0.3986], ["C", 0.8333, 0.6667, 0.3986], ["C", 0.8333, 0.1667, 0.3986], ["Si", 1.0, 0.5, 0.3594], ["Si", 0.1667, 0.8333, 0.3594], ["Si", 0.0, 0.0, 0.3594], ["Si", 0.1667, 0.3333, 0.3594], ["Si", 0.3333, 0.6667, 0.3594], ["Si", 0.3333, 0.1667, 0.3594], ["Si", 0.5, 0.5, 0.3594], ["Si", 0.6667, 0.8333, 0.3594], ["Si", 0.5, 1.0, 0.3594], ["Si", 0.6667, 0.3333, 0.3594], ["Si", 0.8333, 0.6667, 0.3594], ["Si", 0.8333, 0.1667, 0.3594], ["C", 0.1667, 0.6667, 0.3463], ["C", 0.3333, 0.0, 0.3463], ["C", 0.1667, 0.1667, 0.3463], ["C", 0.3333, 0.5, 0.3463], ["C", 0.5, 0.8333, 0.3463], ["C", 0.5, 0.3333, 0.3463], ["C", 0.6667, 0.6667, 0.3463], ["C", 0.8333, 0.0, 0.3463], ["C", 0.6667, 0.1667, 0.3463], ["C", 0.8333, 0.5, 0.3463], ["C", 0.0, 0.8333, 0.3463], ["C", 0.0, 0.3333, 0.3463], ["H", 0.1667, 0.6667, 0.3241], ["H", 0.3333, 0.0, 0.3241], ["H", 0.1667, 0.1667, 0.3241], ["H", 0.3333, 0.5, 0.3241], ["H", 0.5, 0.8333, 0.3241], ["H", 0.5, 0.3333, 0.3241], ["H", 0.6667, 0.6667, 0.3241], ["H", 0.8333, 0.0, 0.3241], ["H", 0.6667, 0.1667, 0.3241], ["H", 0.8333, 0.5, 0.3241], ["H", 0.0, 0.8333, 0.3241], ["H", 0.0, 0.3333, 0.3241], ["Si", 0.0038, 0.5133, 0.998], ["Si", 0.1741, 0.8437, 0.9984], ["Si", 0.0043, 0.0075, 0.9979], ["Si", 0.1698, 0.3361, 0.0021], ["Si", 0.3372, 0.6694, 0.9972], ["Si", 0.3367, 0.1741, 0.0017], ["Si", 0.5044, 0.5024, 0.9985], ["Si", 0.6695, 0.8337, 0.0007], ["Si", 0.5037, 0.9995, 0.0006], ["Si", 0.671, 0.3357, 0.9988], ["Si", 0.8357, 0.6714, 0.0003], ["Si", 0.8355, 0.1684, 0.0005], ["C", 0.1717, 0.6736, 0.0113], ["C", 0.3378, 0.0059, 0.0132], ["C", 0.168, 0.1693, 0.0138], ["C", 0.3366, 0.504, 0.0124], ["C", 0.5011, 0.8321, 0.013], ["C", 0.5047, 0.3372, 0.0129], ["C", 0.6691, 0.6679, 0.0132], ["C", 0.8375, 0.0034, 0.0127], ["C", 0.6699, 0.1682, 0.0131], ["C", 0.837, 0.5048, 0.0128], ["C", 0.0043, 0.84, 0.0117], ["C", 0.0017, 0.3408, 0.0118], ["Si", 0.1675, 0.6678, 0.0513], ["Si", 0.3339, 0.0007, 0.0522], ["Si", 0.1665, 0.1664, 0.0526], ["Si", 0.3344, 0.5015, 0.0518], ["Si", 0.4996, 0.8324, 0.052], ["Si", 0.5012, 0.3343, 0.052], ["Si", 0.6668, 0.6664, 0.0521], ["Si", 0.8342, 0.0004, 0.052], ["Si", 0.6671, 0.1669, 0.0521], ["Si", 0.8342, 0.5007, 0.0519], ["Si", 0.0009, 0.8348, 0.0515], ["Si", 0.9999, 0.3353, 0.0519], ["C", 0.1667, 0.5, 0.0651], ["C", 0.3333, 0.8333, 0.0651], ["C", 0.1667, 1.0, 0.0651], ["C", 0.3333, 0.3333, 0.0651], ["C", 0.5, 0.6667, 0.0651], ["C", 0.5, 0.1667, 0.0651], ["C", 0.6667, 0.5, 0.0651], ["C", 0.8333, 0.8333, 0.0651], ["C", 0.6667, 1.0, 0.0651], ["C", 0.8333, 0.3333, 0.0651], ["C", 0.0, 0.6667, 0.0651], ["C", 0.0, 0.1667, 0.0651], ["Si", 0.1667, 0.5, 0.1044], ["Si", 0.3333, 0.8333, 0.1044], ["Si", 0.1667, 1.0, 0.1044], ["Si", 0.3333, 0.3333, 0.1044], ["Si", 0.5, 0.6667, 0.1044], ["Si", 0.5, 0.1667, 0.1044], ["Si", 0.6667, 0.5, 0.1044], ["Si", 0.8333, 0.8333, 0.1044], ["Si", 0.6667, 1.0, 0.1044], ["Si", 0.8333, 0.3333, 0.1044], ["Si", 0.0, 0.6667, 0.1044], ["Si", 0.0, 0.1667, 0.1044], ["C", 0.1667, 0.6667, 0.1175], ["C", 0.3333, 0.0, 0.1175], ["C", 0.1667, 0.1667, 0.1175], ["C", 0.3333, 0.5, 0.1175], ["C", 0.5, 0.8333, 0.1175], ["C", 0.5, 0.3333, 0.1175], ["C", 0.6667, 0.6667, 0.1175], ["C", 0.8333, 0.0, 0.1175], ["C", 0.6667, 0.1667, 0.1175], ["C", 0.8333, 0.5, 0.1175], ["C", 0.0, 0.8333, 0.1175], ["C", 0.0, 0.3333, 0.1175], ["Si", 0.1667, 0.6667, 0.1566], ["Si", 0.3333, 0.0, 0.1566], ["Si", 0.1667, 0.1667, 0.1566], ["Si", 0.3333, 0.5, 0.1566], ["Si", 0.5, 0.8333, 0.1566], ["Si", 0.5, 0.3333, 0.1566], ["Si", 0.6667, 0.6667, 0.1566], ["Si", 0.8333, 0.0, 0.1566], ["Si", 0.6667, 0.1667, 0.1566], ["Si", 0.8333, 0.5, 0.1566], ["Si", 0.0, 0.8333, 0.1566], ["Si", 0.0, 0.3333, 0.1566], ["C", 1.0, 0.5, 0.1695], ["C", 0.1667, 0.8333, 0.1695], ["C", 0.0, 0.0, 0.1695], ["C", 0.1667, 0.3333, 0.1695], ["C", 0.3333, 0.6667, 0.1695], ["C", 0.3333, 0.1667, 0.1695], ["C", 0.5, 0.5, 0.1695], ["C", 0.6667, 0.8333, 0.1695], ["C", 0.5, 1.0, 0.1695], ["C", 0.6667, 0.3333, 0.1695], ["C", 0.8333, 0.6667, 0.1695], ["C", 0.8333, 0.1667, 0.1695], ["Si", 1.0, 0.5, 0.2088], ["Si", 0.1667, 0.8333, 0.2088], ["Si", 0.0, 0.0, 0.2088], ["Si", 0.1667, 0.3333, 0.2088], ["Si", 0.3333, 0.6667, 0.2088], ["Si", 0.3333, 0.1667, 0.2088], ["Si", 0.5, 0.5, 0.2088], ["Si", 0.6667, 0.8333, 0.2088], ["Si", 0.5, 1.0, 0.2088], ["Si", 0.6667, 0.3333, 0.2088], ["Si", 0.8333, 0.6667, 0.2088], ["Si", 0.8333, 0.1667, 0.2088], ["C", 0.1667, 0.6667, 0.2219], ["C", 0.3333, 0.0, 0.2219], ["C", 0.1667, 0.1667, 0.2219], ["C", 0.3333, 0.5, 0.2219], ["C", 0.5, 0.8333, 0.2219], ["C", 0.5, 0.3333, 0.2219], ["C", 0.6667, 0.6667, 0.2219], ["C", 0.8333, 0.0, 0.2219], ["C", 0.6667, 0.1667, 0.2219], ["C", 0.8333, 0.5, 0.2219], ["C", 0.0, 0.8333, 0.2219], ["C", 0.0, 0.3333, 0.2219], ["H", 0.1667, 0.6667, 0.2441], ["H", 0.3333, 0.0, 0.2441], ["H", 0.1667, 0.1667, 0.2441], ["H", 0.3333, 0.5, 0.2441], ["H", 0.5, 0.8333, 0.2441], ["H", 0.5, 0.3333, 0.2441], ["H", 0.6667, 0.6667, 0.2441], ["H", 0.8333, 0.0, 0.2441], ["H", 0.6667, 0.1667, 0.2441], ["H", 0.8333, 0.5, 0.2441], ["H", 0.0, 0.8333, 0.2441], ["H", 0.0, 0.3333, 0.2441], ["Zn", 0.2463, 0.7177, 0.7991], ["Al", 0.8597, 0.5483, 0.726], ["Zn", 0.5798, 0.1452, 0.7431], ["Zn", 0.4321, 0.9615, 0.6903], ["O", 0.2031, 0.0811, 0.913], ["O", 0.3203, 0.7755, 0.7612], ["Zn", 0.0095, 0.9698, 0.8946], ["Al", 0.2341, 0.0262, 0.7278], ["Al", 0.4976, 0.5181, 0.6765], ["O", 0.0239, 0.8549, 0.6608], ["O", 0.4512, 0.8309, 0.6627], ["Zn", 0.5915, 0.5078, 0.8512], ["O", 0.1437, 0.0968, 0.7073], ["Zn", 0.9735, 0.4956, 0.7792], ["Al", 0.5834, 0.1028, 0.86], ["Zn", 0.8163, 0.822, 0.6735], ["Al", 0.0408, 0.1657, 0.7232], ["N", 0.014, 0.022, 0.9613], ["N", 0.5008, 0.997, 0.9652], ["Al", 0.3661, 0.0396, 0.9523], ["Zn", 0.3431, 0.2787, 0.8971], ["O", 0.1594, 0.3203, 0.602], ["Zn", 0.7706, 0.249, 0.6256], ["O", 0.904, 0.0355, 0.7451], ["O", 0.7964, 0.3914, 0.6519], ["O", 0.6586, 0.6637, 0.8774], ["N", 0.1917, 0.8602, 0.962], ["O", 0.9258, 0.3109, 0.7927], ["Zn", 0.6967, 0.8604, 0.8794], ["Al", 0.5099, 0.8619, 0.8234], ["O", 0.3972, 0.047, 0.8654], ["Zn", 0.8224, 0.1317, 0.8895], ["Zn", 0.3948, 0.2584, 0.6379], ["Al", 0.6374, 0.6448, 0.7319], ["O", 0.3651, 0.8962, 0.8192], ["Zn", 0.0081, 0.8433, 0.9463], ["Al", 0.7457, 0.4909, 0.6738], ["N", 0.9905, 0.263, 0.6958], ["N", 0.4899, 0.4819, 0.7142], ["O", 0.4186, 0.1623, 0.7242], ["N", 0.6869, 0.3412, 0.964], ["O", 0.5197, 0.3485, 0.8798], ["O", 0.5933, 0.9416, 0.855], ["O", 0.7496, 0.4852, 0.9144], ["Al", 0.043, 0.166, 0.6238], ["N", 0.7223, 0.236, 0.8845], ["O", 0.0478, 0.6412, 0.8071], ["Zn", 0.7932, 0.2003, 0.6953], ["O", 0.0044, 0.5137, 0.6023], ["N", 0.6471, 0.8159, 0.6045], ["O", 0.3585, 0.15, 0.8127], ["Zn", 0.4857, 0.8195, 0.624], ["Zn", 0.3249, 0.4947, 0.6213], ["Al", 0.2353, 0.1572, 0.7895], ["Al", 0.7977, 0.6385, 0.8913], ["N", 0.3157, 0.6586, 0.6044], ["O", 0.714, 0.7952, 0.709], ["Zn", 0.1608, 0.3444, 0.6738], ["O", 0.5008, 0.498, 0.9654], ["Zn", 0.7172, 0.9571, 0.7253], ["Al", 0.8184, 0.5096, 0.9493], ["O", 0.6457, 0.222, 0.8305], ["Zn", 0.8199, 0.5079, 0.6192], ["O", 0.4735, 0.1372, 0.9215], ["Al", 0.6143, 0.3005, 0.9047], ["O", 0.9896, 0.0032, 0.6017], ["O", 0.7782, 0.6209, 0.7463], ["O", 0.2486, 0.338, 0.9215], ["N", 0.1744, 0.8358, 0.6045], ["Zn", 0.6586, 0.6487, 0.6223], ["O", 0.1558, 0.6703, 0.6558], ["Zn", 0.6648, 0.1646, 0.9506], ["O", 0.6691, 0.3247, 0.6015], ["Zn", 0.0815, 0.2876, 0.7828], ["N", 0.0087, 0.5314, 0.959], ["O", 0.9155, 0.6184, 0.6918], ["O", 0.2536, 0.6212, 0.7077], ["O", 0.2265, 0.7613, 0.9096], ["Al", 0.159, 0.6638, 0.6186], ["N", 0.6197, 0.0575, 0.7123], ["N", 0.5872, 0.4654, 0.8132], ["N", 0.683, 0.6203, 0.6611], ["O", 0.6725, 0.8333, 0.9671], ["Al", 0.1824, 0.1814, 0.9454], ["O", 0.8434, 0.1692, 0.9651], ["O", 0.7061, 0.393, 0.708], ["Zn", 0.5211, 0.842, 0.946], ["O", 0.6157, 0.2412, 0.7764], ["Zn", 0.3613, 0.4563, 0.7462], ["O", 0.1618, 0.3203, 0.9677], ["Al", 0.9736, 0.7274, 0.8268], ["O", 0.4867, 0.4821, 0.6028], ["Al", 0.5513, 0.28, 0.8073], ["Al", 0.3366, 0.9986, 0.6182], ["Al", 0.1897, 0.7004, 0.9459], ["Al", 0.5136, 0.3273, 0.7079], ["Zn", 0.8304, 0.979, 0.945], ["Al", 0.0863, 0.7544, 0.6803], ["Zn", 0.0004, 0.8309, 0.6212], ["Zn", 0.811, 0.4002, 0.8584], ["Zn", 0.0091, 0.3537, 0.954], ["Zn", 0.1733, 0.0506, 0.6701], ["N", 0.8516, 0.1551, 0.6056], ["N", 0.3344, 0.6684, 0.9601], ["Zn", 0.7075, 0.6215, 0.7864], ["O", 0.147, 0.3283, 0.7427], ["N", 0.8345, 0.6745, 0.6031], ["O", 0.8879, 0.0144, 0.6491], ["N", 0.9531, 0.7827, 0.9083], ["Al", 0.2962, 0.9937, 0.8346], ["O", 0.1852, 0.2084, 0.6474], ["O", 0.3378, 0.1525, 0.6019], ["Zn", 0.35, 0.5038, 0.9463], ["O", 0.4882, 0.9951, 0.6029], ["Zn", 0.9497, 0.9367, 0.7747], ["O", 0.8408, 0.6677, 0.966], ["O", 0.0579, 0.1041, 0.8025], ["N", 0.019, 0.5589, 0.7416], ["O", 0.6902, 0.9537, 0.9164], ["N", 0.3356, 0.5118, 0.6613], ["Zn", 0.9845, 0.0293, 0.8375], ["Zn", 0.0593, 0.7045, 0.8868], ["Zn", 0.0634, 0.4316, 0.7209], ["N", 0.5414, 0.6395, 0.7637], ["O", 0.2941, 0.3428, 0.7847], ["Zn", 0.7309, 0.1592, 0.7962], ["Zn", 0.4444, 0.5264, 0.802], ["O", 0.1084, 0.9039, 0.8397], ["O", 0.3471, 0.0501, 0.6528], ["O", 0.3229, 0.1692, 0.9666], ["O", 0.1786, 0.0315, 0.7619], ["Zn", 0.505, 0.7922, 0.7701], ["Al", 0.2074, 0.7166, 0.7325], ["Zn", 0.3059, 0.9695, 0.9002], ["N", 0.2189, 0.864, 0.7085], ["Al", 0.3082, 0.6606, 0.6732], ["O", 0.8798, 0.7835, 0.8028], ["O", 0.5068, 0.3473, 0.6703], ["N", 0.8942, 0.6057, 0.8593], ["Al", 0.7979, 0.9716, 0.618], ["N", 0.9046, 0.0293, 0.8717], ["O", 0.4065, 0.6766, 0.8142], ["O", 0.6305, 0.9522, 0.7953]]}, "structure_after_r2scan": {"lattice_angstrom": [[9.228, 5.328, 0.0], [-9.228, 5.328, 0.0], [0.0, 0.0, 48.234]], "sites_fractional": [["Si", 0.9984, 0.4998, 0.5679], ["Si", 0.1662, 0.8322, 0.5683], ["Si", 0.9976, 0.9978, 0.5667], ["Si", 0.164, 0.3307, 0.5678], ["Si", 0.3283, 0.6632, 0.569], ["Si", 0.3336, 0.1647, 0.5678], ["Si", 0.496, 0.4935, 0.5687], ["Si", 0.6578, 0.8244, 0.5687], ["Si", 0.4986, 0.9974, 0.5683], ["Si", 0.665, 0.3288, 0.568], ["Si", 0.8312, 0.6656, 0.5684], ["Si", 0.8354, 0.1641, 0.5695], ["C", 0.1643, 0.6653, 0.5549], ["C", 0.3329, 0.9985, 0.555], ["C", 0.1659, 0.1647, 0.5553], ["C", 0.331, 0.4972, 0.5556], ["C", 0.4958, 0.8302, 0.5555], ["C", 0.4988, 0.3301, 0.5552], ["C", 0.6624, 0.6617, 0.5553], ["C", 0.8293, 0.9953, 0.5555], ["C", 0.6671, 0.1626, 0.5559], ["C", 0.8312, 0.4977, 0.5552], ["C", 0.9996, 0.8325, 0.5552], ["C", 0.9982, 0.3321, 0.5556], ["Si", 0.1663, 0.6666, 0.516], ["Si", 0.3332, 0.9995, 0.5159], ["Si", 0.1668, 0.1664, 0.5159], ["Si", 0.333, 0.4998, 0.5162], ["Si", 0.4991, 0.8327, 0.5162], ["Si", 0.4999, 0.333, 0.516], ["Si", 0.6657, 0.6656, 0.5162], ["Si", 0.832, 0.999, 0.5161], ["Si", 0.667, 0.1657, 0.5163], ["Si", 0.8329, 0.4997, 0.5161], ["Si", 0.0, 0.8331, 0.516], ["Si", 0.9994, 0.3332, 0.5161], ["C", 0.1667, 0.5, 0.503], ["C", 0.3333, 0.8333, 0.503], ["C", 0.1667, 1.0, 0.503], ["C", 0.3333, 0.3333, 0.503], ["C", 0.5, 0.6667, 0.503], ["C", 0.5, 0.1667, 0.503], ["C", 0.6667, 0.5, 0.503], ["C", 0.8333, 0.8333, 0.503], ["C", 0.6667, 1.0, 0.503], ["C", 0.8333, 0.3333, 0.503], ["C", 0.0, 0.6667, 0.503], ["C", 0.0, 0.1667, 0.503], ["Si", 0.1667, 0.5, 0.4638], ["Si", 0.3333, 0.8333, 0.4638], ["Si", 0.1667, 1.0, 0.4638], ["Si", 0.3333, 0.3333, 0.4638], ["Si", 0.5, 0.6667, 0.4638], ["Si", 0.5, 0.1667, 0.4638], ["Si", 0.6667, 0.5, 0.4638], ["Si", 0.8333, 0.8333, 0.4638], ["Si", 0.6667, 1.0, 0.4638], ["Si", 0.8333, 0.3333, 0.4638], ["Si", 0.0, 0.6667, 0.4638], ["Si", 0.0, 0.1667, 0.4638], ["C", 0.1667, 0.6667, 0.4507], ["C", 0.3333, 0.0, 0.4507], ["C", 0.1667, 0.1667, 0.4507], ["C", 0.3333, 0.5, 0.4507], ["C", 0.5, 0.8333, 0.4507], ["C", 0.5, 0.3333, 0.4507], ["C", 0.6667, 0.6667, 0.4507], ["C", 0.8333, 0.0, 0.4507], ["C", 0.6667, 0.1667, 0.4507], ["C", 0.8333, 0.5, 0.4507], ["C", 0.0, 0.8333, 0.4507], ["C", 0.0, 0.3333, 0.4507], ["Si", 0.1667, 0.6667, 0.4115], ["Si", 0.3333, 0.0, 0.4115], ["Si", 0.1667, 0.1667, 0.4115], ["Si", 0.3333, 0.5, 0.4115], ["Si", 0.5, 0.8333, 0.4115], ["Si", 0.5, 0.3333, 0.4115], ["Si", 0.6667, 0.6667, 0.4115], ["Si", 0.8333, 0.0, 0.4115], ["Si", 0.6667, 0.1667, 0.4115], ["Si", 0.8333, 0.5, 0.4115], ["Si", 0.0, 0.8333, 0.4115], ["Si", 0.0, 0.3333, 0.4115], ["C", 1.0, 0.5, 0.3986], ["C", 0.1667, 0.8333, 0.3986], ["C", 0.0, 0.0, 0.3986], ["C", 0.1667, 0.3333, 0.3986], ["C", 0.3333, 0.6667, 0.3986], ["C", 0.3333, 0.1667, 0.3986], ["C", 0.5, 0.5, 0.3986], ["C", 0.6667, 0.8333, 0.3986], ["C", 0.5, 1.0, 0.3986], ["C", 0.6667, 0.3333, 0.3986], ["C", 0.8333, 0.6667, 0.3986], ["C", 0.8333, 0.1667, 0.3986], ["Si", 1.0, 0.5, 0.3594], ["Si", 0.1667, 0.8333, 0.3594], ["Si", 0.0, 0.0, 0.3594], ["Si", 0.1667, 0.3333, 0.3594], ["Si", 0.3333, 0.6667, 0.3594], ["Si", 0.3333, 0.1667, 0.3594], ["Si", 0.5, 0.5, 0.3594], ["Si", 0.6667, 0.8333, 0.3594], ["Si", 0.5, 1.0, 0.3594], ["Si", 0.6667, 0.3333, 0.3594], ["Si", 0.8333, 0.6667, 0.3594], ["Si", 0.8333, 0.1667, 0.3594], ["C", 0.1667, 0.6667, 0.3463], ["C", 0.3333, 0.0, 0.3463], ["C", 0.1667, 0.1667, 0.3463], ["C", 0.3333, 0.5, 0.3463], ["C", 0.5, 0.8333, 0.3463], ["C", 0.5, 0.3333, 0.3463], ["C", 0.6667, 0.6667, 0.3463], ["C", 0.8333, 0.0, 0.3463], ["C", 0.6667, 0.1667, 0.3463], ["C", 0.8333, 0.5, 0.3463], ["C", 0.0, 0.8333, 0.3463], ["C", 0.0, 0.3333, 0.3463], ["H", 0.1667, 0.6667, 0.3241], ["H", 0.3333, 0.0, 0.3241], ["H", 0.1667, 0.1667, 0.3241], ["H", 0.3333, 0.5, 0.3241], ["H", 0.5, 0.8333, 0.3241], ["H", 0.5, 0.3333, 0.3241], ["H", 0.6667, 0.6667, 0.3241], ["H", 0.8333, 0.0, 0.3241], ["H", 0.6667, 0.1667, 0.3241], ["H", 0.8333, 0.5, 0.3241], ["H", 0.0, 0.8333, 0.3241], ["H", 0.0, 0.3333, 0.3241], ["Si", 0.0028, 0.5117, 0.9982], ["Si", 0.1732, 0.8426, 0.9986], ["Si", 0.0026, 0.006, 0.9981], ["Si", 0.1692, 0.3347, 0.0022], ["Si", 0.3368, 0.6686, 0.9976], ["Si", 0.3357, 0.1734, 0.0018], ["Si", 0.503, 0.5013, 0.9987], ["Si", 0.6687, 0.8331, 0.0007], ["Si", 0.5033, 0.9996, 0.0007], ["Si", 0.6703, 0.3347, 0.9989], ["Si", 0.8344, 0.6699, 0.0004], ["Si", 0.8346, 0.1674, 0.0005], ["C", 0.171, 0.6726, 0.0115], ["C", 0.337, 0.0054, 0.0133], ["C", 0.1673, 0.1682, 0.0139], ["C", 0.3356, 0.503, 0.0126], ["C", 0.5008, 0.832, 0.0131], ["C", 0.5039, 0.3363, 0.0129], ["C", 0.6683, 0.6674, 0.0132], ["C", 0.8364, 0.0026, 0.0129], ["C", 0.6693, 0.1677, 0.0133], ["C", 0.836, 0.5039, 0.0129], ["C", 0.0033, 0.8386, 0.0118], ["C", 0.0013, 0.3396, 0.0119], ["Si", 0.1673, 0.6676, 0.0514], ["Si", 0.3338, 0.0007, 0.0522], ["Si", 0.1664, 0.1662, 0.0526], ["Si", 0.3343, 0.5013, 0.0519], ["Si", 0.4996, 0.8323, 0.052], ["Si", 0.501, 0.3341, 0.052], ["Si", 0.6666, 0.6662, 0.0521], ["Si", 0.8339, 0.0002, 0.052], ["Si", 0.667, 0.1667, 0.0522], ["Si", 0.8339, 0.5005, 0.0519], ["Si", 0.0007, 0.8346, 0.0515], ["Si", 0.9997, 0.3351, 0.052], ["C", 0.1667, 0.5, 0.0651], ["C", 0.3333, 0.8333, 0.0651], ["C", 0.1667, 1.0, 0.0651], ["C", 0.3333, 0.3333, 0.0651], ["C", 0.5, 0.6667, 0.0651], ["C", 0.5, 0.1667, 0.0651], ["C", 0.6667, 0.5, 0.0651], ["C", 0.8333, 0.8333, 0.0651], ["C", 0.6667, 1.0, 0.0651], ["C", 0.8333, 0.3333, 0.0651], ["C", 0.0, 0.6667, 0.0651], ["C", 0.0, 0.1667, 0.0651], ["Si", 0.1667, 0.5, 0.1044], ["Si", 0.3333, 0.8333, 0.1044], ["Si", 0.1667, 1.0, 0.1044], ["Si", 0.3333, 0.3333, 0.1044], ["Si", 0.5, 0.6667, 0.1044], ["Si", 0.5, 0.1667, 0.1044], ["Si", 0.6667, 0.5, 0.1044], ["Si", 0.8333, 0.8333, 0.1044], ["Si", 0.6667, 1.0, 0.1044], ["Si", 0.8333, 0.3333, 0.1044], ["Si", 0.0, 0.6667, 0.1044], ["Si", 0.0, 0.1667, 0.1044], ["C", 0.1667, 0.6667, 0.1175], ["C", 0.3333, 0.0, 0.1175], ["C", 0.1667, 0.1667, 0.1175], ["C", 0.3333, 0.5, 0.1175], ["C", 0.5, 0.8333, 0.1175], ["C", 0.5, 0.3333, 0.1175], ["C", 0.6667, 0.6667, 0.1175], ["C", 0.8333, 0.0, 0.1175], ["C", 0.6667, 0.1667, 0.1175], ["C", 0.8333, 0.5, 0.1175], ["C", 0.0, 0.8333, 0.1175], ["C", 0.0, 0.3333, 0.1175], ["Si", 0.1667, 0.6667, 0.1566], ["Si", 0.3333, 0.0, 0.1566], ["Si", 0.1667, 0.1667, 0.1566], ["Si", 0.3333, 0.5, 0.1566], ["Si", 0.5, 0.8333, 0.1566], ["Si", 0.5, 0.3333, 0.1566], ["Si", 0.6667, 0.6667, 0.1566], ["Si", 0.8333, 0.0, 0.1566], ["Si", 0.6667, 0.1667, 0.1566], ["Si", 0.8333, 0.5, 0.1566], ["Si", 0.0, 0.8333, 0.1566], ["Si", 0.0, 0.3333, 0.1566], ["C", 1.0, 0.5, 0.1695], ["C", 0.1667, 0.8333, 0.1695], ["C", 0.0, 0.0, 0.1695], ["C", 0.1667, 0.3333, 0.1695], ["C", 0.3333, 0.6667, 0.1695], ["C", 0.3333, 0.1667, 0.1695], ["C", 0.5, 0.5, 0.1695], ["C", 0.6667, 0.8333, 0.1695], ["C", 0.5, 1.0, 0.1695], ["C", 0.6667, 0.3333, 0.1695], ["C", 0.8333, 0.6667, 0.1695], ["C", 0.8333, 0.1667, 0.1695], ["Si", 1.0, 0.5, 0.2088], ["Si", 0.1667, 0.8333, 0.2088], ["Si", 0.0, 0.0, 0.2088], ["Si", 0.1667, 0.3333, 0.2088], ["Si", 0.3333, 0.6667, 0.2088], ["Si", 0.3333, 0.1667, 0.2088], ["Si", 0.5, 0.5, 0.2088], ["Si", 0.6667, 0.8333, 0.2088], ["Si", 0.5, 1.0, 0.2088], ["Si", 0.6667, 0.3333, 0.2088], ["Si", 0.8333, 0.6667, 0.2088], ["Si", 0.8333, 0.1667, 0.2088], ["C", 0.1667, 0.6667, 0.2219], ["C", 0.3333, 0.0, 0.2219], ["C", 0.1667, 0.1667, 0.2219], ["C", 0.3333, 0.5, 0.2219], ["C", 0.5, 0.8333, 0.2219], ["C", 0.5, 0.3333, 0.2219], ["C", 0.6667, 0.6667, 0.2219], ["C", 0.8333, 0.0, 0.2219], ["C", 0.6667, 0.1667, 0.2219], ["C", 0.8333, 0.5, 0.2219], ["C", 0.0, 0.8333, 0.2219], ["C", 0.0, 0.3333, 0.2219], ["H", 0.1667, 0.6667, 0.2441], ["H", 0.3333, 0.0, 0.2441], ["H", 0.1667, 0.1667, 0.2441], ["H", 0.3333, 0.5, 0.2441], ["H", 0.5, 0.8333, 0.2441], ["H", 0.5, 0.3333, 0.2441], ["H", 0.6667, 0.6667, 0.2441], ["H", 0.8333, 0.0, 0.2441], ["H", 0.6667, 0.1667, 0.2441], ["H", 0.8333, 0.5, 0.2441], ["H", 0.0, 0.8333, 0.2441], ["H", 0.0, 0.3333, 0.2441], ["Zn", 0.2432, 0.7172, 0.7988], ["Al", 0.8572, 0.5476, 0.7262], ["Zn", 0.5778, 0.1461, 0.7425], ["Zn", 0.4281, 0.9646, 0.689], ["O", 0.2014, 0.0791, 0.9136], ["O", 0.3183, 0.7757, 0.7612], ["Zn", 0.0076, 0.9673, 0.8944], ["Al", 0.2298, 0.0247, 0.7277], ["Al", 0.4951, 0.5172, 0.6766], ["O", 0.0211, 0.8527, 0.661], ["O", 0.4483, 0.8292, 0.6629], ["Zn", 0.5901, 0.5086, 0.8511], ["O", 0.1398, 0.0959, 0.7074], ["Zn", 0.969, 0.4937, 0.7797], ["Al", 0.5796, 0.102, 0.86], ["Zn", 0.8132, 0.8209, 0.6731], ["Al", 0.0368, 0.1651, 0.7231], ["N", 0.0124, 0.0202, 0.9615], ["N", 0.4997, 0.9975, 0.9654], ["Al", 0.3643, 0.0385, 0.9523], ["Zn", 0.3395, 0.275, 0.8971], ["O", 0.159, 0.3198, 0.602], ["Zn", 0.7678, 0.2465, 0.6256], ["O", 0.8998, 0.0363, 0.7452], ["O", 0.7923, 0.3878, 0.6521], ["O", 0.6564, 0.6634, 0.8778], ["N", 0.1917, 0.8593, 0.9624], ["O", 0.9232, 0.31, 0.7939], ["Zn", 0.6947, 0.8598, 0.8794], ["Al", 0.5046, 0.8595, 0.8237], ["O", 0.3937, 0.048, 0.8655], ["Zn", 0.8208, 0.1325, 0.8882], ["Zn", 0.3917, 0.2585, 0.6379], ["Al", 0.6344, 0.6446, 0.7319], ["O", 0.3593, 0.8928, 0.8201], ["Zn", 0.0087, 0.8428, 0.9464], ["Al", 0.7427, 0.4879, 0.6741], ["N", 0.9872, 0.262, 0.6957], ["N", 0.4861, 0.4819, 0.7144], ["O", 0.4139, 0.1629, 0.7249], ["N", 0.6883, 0.34, 0.9641], ["O", 0.5177, 0.3499, 0.8802], ["O", 0.5888, 0.9402, 0.8554], ["O", 0.7484, 0.4842, 0.9146], ["Al", 0.0414, 0.1662, 0.6236], ["N", 0.7192, 0.2357, 0.8845], ["O", 0.0454, 0.6403, 0.8076], ["Zn", 0.7893, 0.1968, 0.6947], ["O", 0.0033, 0.513, 0.6025], ["N", 0.6465, 0.8155, 0.6047], ["O", 0.3552, 0.1491, 0.8126], ["Zn", 0.4848, 0.8183, 0.624], ["Zn", 0.3246, 0.4952, 0.6211], ["Al", 0.2317, 0.1559, 0.7893], ["Al", 0.7951, 0.637, 0.8915], ["N", 0.3145, 0.6583, 0.6046], ["O", 0.7134, 0.7948, 0.7091], ["Zn", 0.1574, 0.3429, 0.6737], ["O", 0.4973, 0.496, 0.9656], ["Zn", 0.713, 0.9563, 0.7244], ["Al", 0.8185, 0.5087, 0.9493], ["O", 0.6419, 0.2217, 0.8306], ["Zn", 0.818, 0.506, 0.6194], ["O", 0.4714, 0.1375, 0.9217], ["Al", 0.6121, 0.3006, 0.9047], ["O", 0.9889, 0.0028, 0.6019], ["O", 0.7767, 0.6223, 0.7462], ["O", 0.2449, 0.3352, 0.9215], ["N", 0.1745, 0.8355, 0.6048], ["Zn", 0.658, 0.6484, 0.6226], ["O", 0.1531, 0.668, 0.6558], ["Zn", 0.6639, 0.163, 0.9499], ["O", 0.6687, 0.3238, 0.6018], ["Zn", 0.076, 0.2851, 0.7824], ["N", 0.0082, 0.5305, 0.9592], ["O", 0.9135, 0.6154, 0.6918], ["O", 0.2504, 0.6204, 0.7077], ["O", 0.2236, 0.7595, 0.9099], ["Al", 0.1578, 0.6632, 0.6185], ["N", 0.6143, 0.0568, 0.7117], ["N", 0.5859, 0.4647, 0.8132], ["N", 0.6811, 0.6178, 0.6615], ["O", 0.6719, 0.8334, 0.9672], ["Al", 0.1805, 0.1793, 0.9456], ["O", 0.8428, 0.1688, 0.9652], ["O", 0.7013, 0.3928, 0.7086], ["Zn", 0.5198, 0.8418, 0.9462], ["O", 0.6134, 0.2394, 0.7762], ["Zn", 0.3574, 0.4546, 0.7463], ["O", 0.1608, 0.3182, 0.968], ["Al", 0.9704, 0.7267, 0.827], ["O", 0.4859, 0.4816, 0.6029], ["Al", 0.5484, 0.2786, 0.807], ["Al", 0.3365, 0.9986, 0.6184], ["Al", 0.1885, 0.6993, 0.9461], ["Al", 0.5088, 0.3265, 0.708], ["Zn", 0.8297, 0.9786, 0.945], ["Al", 0.0832, 0.7521, 0.6801], ["Zn", 0.0003, 0.8298, 0.6212], ["Zn", 0.804, 0.3985, 0.8577], ["Zn", 0.0092, 0.3529, 0.954], ["Zn", 0.1695, 0.0487, 0.6701], ["N", 0.8528, 0.1551, 0.606], ["N", 0.3331, 0.6675, 0.9604], ["Zn", 0.7056, 0.6213, 0.7862], ["O", 0.1424, 0.3275, 0.7427], ["N", 0.8338, 0.6735, 0.6036], ["O", 0.8837, 0.0115, 0.6494], ["N", 0.952, 0.7809, 0.9086], ["Al", 0.2924, 0.9937, 0.8346], ["O", 0.1813, 0.2057, 0.6475], ["O", 0.3365, 0.1514, 0.6022], ["Zn", 0.3461, 0.5018, 0.9463], ["O", 0.4882, 0.9959, 0.6032], ["Zn", 0.9476, 0.9359, 0.7744], ["O", 0.8404, 0.6657, 0.9662], ["O", 0.0551, 0.1033, 0.8025], ["N", 0.0167, 0.5587, 0.7421], ["O", 0.6903, 0.954, 0.9165], ["N", 0.3327, 0.5101, 0.6613], ["Zn", 0.9823, 0.0253, 0.8375], ["Zn", 0.0567, 0.7022, 0.8867], ["Zn", 0.0595, 0.4318, 0.7204], ["N", 0.5394, 0.6394, 0.7641], ["O", 0.2909, 0.3415, 0.7847], ["Zn", 0.7279, 0.1576, 0.7963], ["Zn", 0.4434, 0.5271, 0.8017], ["O", 0.1045, 0.9036, 0.8402], ["O", 0.3457, 0.0471, 0.6532], ["O", 0.3209, 0.167, 0.9668], ["O", 0.1731, 0.0279, 0.7619], ["Zn", 0.5045, 0.794, 0.7696], ["Al", 0.2052, 0.7164, 0.7324], ["Zn", 0.3028, 0.9671, 0.9002], ["N", 0.2146, 0.8631, 0.7084], ["Al", 0.3053, 0.659, 0.6732], ["O", 0.8774, 0.7842, 0.803], ["O", 0.5014, 0.345, 0.6706], ["N", 0.8901, 0.6046, 0.8594], ["Al", 0.798, 0.9705, 0.618], ["N", 0.9034, 0.0287, 0.8717], ["O", 0.4018, 0.674, 0.8148], ["O", 0.6252, 0.9511, 0.7958]]}, "definitions": "The barrier for holes is the channel's valence edge less the insulator's, and that for electrons is the insulator's conduction edge less the channel's. By our own rule, the glass's valence edge passes over one filled level for every 20 anions, which in oxides usually puts it 0.2 to 0.7 eV under the highest, and with nitrogen can put it further. Its conduction edge passes over up to as many empty levels that are spread over fewer than ten atoms.", "run_times": ["r²SCAN and HSE06 on the channel's crystal (8 atoms): 8 s on 16 vCPUs (Intel Xeon).", "melt, quench and vibrations of the glass with PET-MAD, 6 runs (143 atoms): 1,953 to 4,898 s each on 4 vCPUs (AMD EPYC, Intel Xeon).", "r²SCAN relaxation of the glass in the DFT code, 6 runs (143 atoms): 219 to 388 s each on 16 vCPUs (AMD EPYC, Intel Xeon).", "levels of the glass in the DFT code, once with HSE06 and twice with dielectric-dependent PBE0, 6 runs (143 atoms): 472 to 660 s each on 16 vCPUs (AMD EPYC).", "melt and quench of the insulator on the channel with PET-MAD, 10 runs (311 atoms): 677 to 2,107 s each on 16 vCPUs (AMD EPYC, Intel Xeon).", "r²SCAN relaxation of the stack in the DFT code, 10 runs (407 atoms): 187 to 512 s each on 16 vCPUs (AMD EPYC)."]}